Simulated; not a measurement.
{"formula": "YCl3", "space_group": "C2/m", "property": "relaxed structure and ground state", "method": {"name": "revPBE+D3", "program": "dft", "in_general": "The crystal is relaxed with density functional theory in a plane-wave PAW code, using revPBE+D3, with spin. That is revPBE, a GGA functional, with the D3(BJ) correction for dispersion forces. DFT starts from a learned potential's guess (PET-MAD or PET-OMat) where that lies near the starting structure, and from the starting structure too where the guess goes far. A few collinear magnetic orders are tried wherever a moment survives, and the relaxation keeps the starting symmetry unless such an order lowers it. All this is at 0 K, for perfectly ordered crystals, without zero-point energy, spin–orbit coupling or a Hubbard U."}, "values": {"volume_Å3_per_atom": 29.58, "density_g_per_cm3": 2.74, "formation_energy_eV_per_atom": -2.438, "band_gap_eV": 4.53, "least_direct_gap_eV": 4.61, "magnetic_order": "none"}, "structure": {"cell": {"a": 6.829, "b": 11.789, "c": 6.303, "beta": 111.17}, "sites": [["Y", "4g", 0, 0.1663, 0], ["Cl", "4i", 0.2262, 0, 0.2537], ["Cl", "8j", 0.2426, 0.1754, 0.7544]], "relaxed_in": "revPBE+D3", "starting_structure": "a measured one from the Crystallography Open Database", "before_relaxation": {"space_group": "C2/m", "cell": {"a": 6.92, "b": 11.94, "c": 6.44, "beta": 111}, "sites": [["Y", "4g", 0, 0.166, 0], ["Cl", "4i", 0.211, 0, 0.247], ["Cl", "8j", 0.229, 0.179, 0.76]]}}, "measured": ["Measured at an unlisted temperature: a = 6.920 Å, b = 11.940 Å, c = 6.440 Å and β = 111.00° (Templeton and Carter, Journal of Physical Chemistry 58, 940, 1954; COD 1528118). The relaxed volume is 4.7% smaller. In the measured cell, the relaxed fractional coordinates put every atom within 0.12 Å of its measured place."], "notes_on_the_results": {"notes": ["Relaxed YCl₃: space group C2/m, 8 atoms in the primitive cell, 29.58 Å³ per atom, 2.74 g/cm³", "Neighbours: Y has 6 Cl at 2.65 Å [YCl₆ octahedron, angles 84 to 93°]. Cl1 has 2 Y at 2.65 Å (96° apart). Cl2 has 2 Y at 2.65 Å (96° apart). The shortest Y–Y distance is 3.92 Å.", "The strongest bonds, judged by their lengths, form layers, and the shortest contact between those is Cl–Cl at 3.69 Å.", "Formation energy: −2.438 eV per atom, from hcp Y (space group P6_3/mmc) and Cl₂ molecules.", "Magnetism: no moments survive from a start with parallel spins.", "Band gap (revPBE+D3): 4.53 eV, indirect, from Γ to the zone-boundary point k = (0, 1, 0). The least direct gap is 4.61 eV, at the zone-boundary point k = (0, 1, 0). Here k is in the reciprocal axes of the conventional cell."]}, "run_times": {"this_calculation": ["revPBE+D3 single point (8 atoms, 36 k-points, spin-polarised): 7 s on 4 vCPUs (AMD EPYC).", "revPBE+D3 relaxation (8 atoms, 36 k-points, 6 steps): 5 s on 4 vCPUs (AMD EPYC).", "revPBE+D3 relaxation (8 atoms, 180 k-points, 2 steps): 6 s on 16 vCPUs (AMD EPYC).", "revPBE+D3 single point with band energies, 2 runs (8 atoms, 36 k-points): 5 s (bands at 10 k-points) and 9 s (bands at 97 k-points) on 4 vCPUs (AMD EPYC).", "s-dftd3, D3 dispersion energies at several volumes (8 atoms): 2 s on 4 vCPUs (AMD EPYC).", "Together these used 3.5 vCPU-minutes."]}}